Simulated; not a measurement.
{"formula": "Sr2Mg2P3", "space_group": "C2/m", "property": "phonon spectrum", "method": {"name": "harmonic phonons by finite displacements in r²SCAN", "program": "The DFT code for the forces and phonopy 4.13 for the interpolation, with our own scripts for the force constants and sums", "known_error": "In our tests of r²SCAN on insulators without moments, the highest optical frequency at Γ, without any longitudinal shift, was typically 1.3% from the measured one (91 crystals) and the entropy at 298 K 1.2% (62), with nine in ten within about 6 and 4%, but one soft polar mode was 30% too low."}, "notes": ["The force constants are from frozen waves at 6 distinct wavevectors, on a superlattice that is at least 8 Å across.", "The LO–TO splitting is from Born charges and ε∞ found by perturbation theory with r²SCAN.", "On a superlattice under 10 Å across the displacements may be off by 5% or more, since it has few of the long waves on which they rest.", "The sums over the modes are given whether or not the crystal survives to each temperature, and leave out anharmonicity and thermal expansion.", "An instability between the calculated wavevectors could be missed, as could a weak one to a uniform strain.", "The Debye temperature is that of a Debye spectrum with the same mean frequency, and can lie far from the usual one, which rests on the sound waves.", "The dispersion's lines are in the reciprocal axes of the conventional cell, and run from Γ up to the wave that doubles the primitive cell. A point with * is interpolated, which is least sure for the lowest branches, and can make a real mode imaginary. At ζ = 0 the longitudinal modes have their shift for that direction. On a superlattice under 10 Å across, a low mode with * can be off by half or more, as one was in our test of HfVGe.", "Wavevectors q are in the reciprocal axes of the conventional cell."], "structure": {"cell": {"a": 16.12, "b": 4.31, "c": 12.034, "beta": 126.3}, "sites": [["Sr", "4i", 0.1151, 0, 0.4643], ["Sr", "4i", 0.2285, 0, 0.8295], ["Mg", "4i", 0.0883, 0, 0.1552], ["Mg", "4i", 0.4604, 0, 0.1834], ["P", "4i", 0.1152, 0, 0.9633], ["P", "4i", 0.3481, 0, 0.6992], ["P", "4i", 0.4326, 0, 0.3856]], "relaxed_in": "r²SCAN", "starting_structure": "a calculated one from the Alexandria database"}, "values": {"has_imaginary_modes": false, "highest_frequency_cm-1": 397, "optical_frequencies_at_gamma_cm-1": [83, 84, 85, 91, 97, 101, 109, 123, 129, 129, 130, 133, 152, 156, 159, 165, 168, 175, 190, 190, 192, 202, 216, 225, 244, 245, 247, 273, 284, 295, 304, 308, 317, 318, 321, 327, 353, 369, 397], "frequencies_at_zone_boundary_cm-1": {"q = (0, 0, 1/2)": [52, 55, 56, 57, 90, 91, 92, 93, 101, 107, 112, 122, 124, 129, 131, 148, 156, 158, 167, 174, 180, 188, 191, 204, 206, 207, 231, 248, 250, 259, 275, 290, 297, 302, 310, 316, 318, 320, 330, 366, 378, 396], "q = (1, 0, 1/2)": [62, 65, 66, 70, 84, 92, 94, 95, 112, 117, 120, 120, 127, 127, 137, 139, 155, 157, 160, 167, 178, 184, 190, 190, 203, 224, 238, 244, 248, 254, 273, 292, 293, 304, 308, 319, 319, 320, 342, 365, 374, 397], "q = (1, 0, 0)": [66, 77, 79, 80, 81, 83, 85, 86, 107, 123, 124, 129, 129, 132, 134, 136, 153, 156, 161, 175, 178, 182, 188, 190, 201, 212, 224, 246, 246, 259, 275, 287, 302, 305, 310, 319, 319, 320, 346, 362, 368, 395], "q = (1/2, 1/2, 1/2)": [84, 85, 95, 97, 102, 107, 109, 111, 112, 117, 126, 131, 144, 151, 154, 166, 182, 196, 199, 201, 201, 202, 210, 211, 218, 220, 228, 228, 238, 267, 277, 281, 285, 298, 299, 303, 319, 329, 335, 347, 354, 387], "q = (1/2, 1/2, 0)": [85, 87, 95, 96, 102, 107, 108, 111, 111, 113, 129, 131, 149, 150, 162, 162, 184, 185, 191, 198, 203, 204, 210, 216, 220, 221, 225, 228, 239, 267, 276, 281, 286, 296, 301, 303, 319, 327, 337, 347, 356, 387]}, "dispersion_cm-1": {"(ζ, 0, 0)": {"ζ = 0": [0, 0, 0, 83, 85, 85, 91, 97, 101, 109, 123, 129, 129, 130, 133, 154, 156, 165, 167, 175, 185, 190, 191, 192, 207, 219, 225, 245, 247, 256, 273, 286, 295, 304, 308, 317, 318, 321, 332, 369, 381, 397], "ζ = 1/2*": [41, 45, 68, 79, 83, 84, 90, 93, 103, 112, 118, 122, 128, 130, 138, 153, 156, 162, 167, 176, 177, 187, 190, 190, 204, 215, 225, 244, 247, 257, 274, 287, 302, 303, 309, 317, 318, 320, 337, 365, 376, 396], "ζ = 1": [66, 77, 79, 80, 81, 83, 85, 86, 107, 123, 124, 129, 129, 132, 134, 136, 153, 156, 161, 175, 178, 182, 188, 190, 201, 212, 224, 246, 246, 259, 275, 287, 302, 305, 310, 319, 319, 320, 346, 362, 368, 395]}, "(0, ζ, 0)": {"ζ = 0": [0, 0, 0, 83, 84, 85, 91, 97, 101, 109, 123, 129, 130, 132, 133, 152, 159, 165, 168, 175, 181, 190, 191, 192, 202, 216, 225, 244, 245, 247, 273, 284, 295, 304, 316, 317, 321, 327, 353, 363, 369, 397], "ζ = 1/2*": [83, 87, 94, 97, 100, 109, 109, 110, 111, 116, 128, 131, 148, 151, 162, 163, 183, 185, 192, 197, 203, 205, 208, 217, 219, 222, 224, 228, 241, 267, 276, 282, 285, 296, 302, 303, 319, 329, 336, 346, 356, 387], "ζ = 1": [66, 77, 79, 80, 81, 83, 85, 86, 107, 123, 124, 129, 129, 132, 134, 136, 153, 156, 161, 175, 178, 182, 188, 190, 201, 212, 224, 246, 246, 259, 275, 287, 302, 305, 310, 319, 319, 320, 346, 362, 368, 395]}, "(0, 0, ζ)": {"ζ = 0": [0, 0, 0, 83, 85, 85, 91, 97, 101, 109, 123, 129, 129, 130, 133, 156, 158, 165, 168, 174, 175, 190, 191, 192, 203, 221, 225, 244, 245, 265, 273, 289, 295, 304, 308, 317, 318, 321, 330, 369, 377, 397], "ζ = 1/4*": [29, 30, 49, 73, 75, 89, 92, 98, 103, 108, 123, 123, 129, 130, 131, 150, 156, 163, 168, 175, 175, 189, 191, 198, 205, 215, 229, 246, 248, 262, 274, 290, 296, 303, 309, 316, 318, 321, 330, 367, 378, 397], "ζ = 1/2": [52, 55, 56, 57, 90, 91, 92, 93, 101, 107, 112, 122, 124, 129, 131, 148, 156, 158, 167, 174, 180, 188, 191, 204, 206, 207, 231, 248, 250, 259, 275, 290, 297, 302, 310, 316, 318, 320, 330, 366, 378, 396]}}, "density_of_states": {"bin_width_cm-1": 20, "percent_of_modes": [0, 0, 1, 3, 10, 9, 7, 8, 5, 10, 7, 6, 5, 2, 6, 6, 5, 4, 2, 2]}, "mean_frequency_cm-1": 203, "mean_frequency_by_element_cm-1": {"Sr": 113, "Mg": 249, "P": 232}, "debye_temperature_of_the_mean_frequency_K": 389, "widest_gap_cm-1": 0, "zero_point_energy_meV_per_atom": 37.7, "vibrational_free_energy_meV_per_atom": {"50 K": 37, "100 K": 35, "200 K": 19, "298 K": -7, "600 K": -127, "1000 K": -346}, "vibrational_entropy_J_per_K_mol_atoms": {"50 K": 2.3, "100 K": 8.7, "200 K": 20.7, "298 K": 29.4, "600 K": 46.0, "1000 K": 58.6}, "isochoric_heat_capacity_J_per_K_mol_atoms": {"50 K": 5.4, "100 K": 13.5, "200 K": 20.6, "298 K": 22.8, "600 K": 24.4, "1000 K": 24.7}, "isochoric_specific_heat_at_298_K_J_per_g_K": 0.503, "mean_on_site_force_constant_N_per_m": {"Sr": 73, "Mg": 98, "P": 110}, "rms_displacement_along_one_axis_at_298_K_Å": {"Sr": 0.094, "Mg": 0.094, "P": 0.089}, "rms_displacement_along_one_axis_at_0_K_Å": {"Sr": 0.043, "Mg": 0.057, "P": 0.052}, "rms_displacement_by_axis_at_298_K_Å": {"Sr": {"a": 0.095, "b": 0.097, "c": 0.088}, "Mg": {"a": 0.093, "b": 0.091, "c": 0.095}, "P": {"a": 0.088, "b": 0.092, "c": 0.086}}}, "ground_state": {"method": "r²SCAN", "program": "dft", "energy_above_hull_meV_per_atom": 32, "magnetic_order": "none"}, "notes_on_the_results": {"notes": ["The optical frequencies at Γ are without the shift of the longitudinal modes, which takes none above the highest.", "The zone's boundary is listed only where a wave doubles the cell. The softest mode there has 60% of its kinetic energy on Sr, 23% on P and 17% on Mg, and moves the atoms mostly along b. Sr moves furthest.", "The spectrum has no gap wider than 6 cm⁻¹.", "The remaining notes are on the crystal's structure and ground state.", "At its size, the gap in r²SCAN is typically 20 to 40% too narrow, by our tests, and can be under half the real one."]}, "run_times": {"this_property": ["r²SCAN single point, 118 runs: from 15 s (14 atoms, 192 k-points) to 72 s (28 atoms, 96 k-points) on 16 vCPUs, summing to 80 min.", "r²SCAN DFPT permittivity and Born charges with their ground state (14 atoms, 81 k-points, 375-point k-mesh for the density and further k-points of its own for the field's response): 1.7 min on 16 vCPUs (AMD EPYC).", "phonopy, phonon spectrum and thermal properties from given force constants (14 atoms): 4 s on 4 vCPUs (AMD EPYC).", "phonopy, phonon density of states from given force constants (14 atoms): 3 s on 4 vCPUs (AMD EPYC).", "phonopy, phonon dispersion from given force constants (14 atoms): 2 s on 4 vCPUs (AMD EPYC).", "Together these used 22 vCPU-hours."]}}